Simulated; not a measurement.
{"material": "Cu(111) on HfN(110) (rock salt structure)", "family": "metal films on conducting carbides and nitrides", "design": {"metal": "Cu(111)", "substrate": "HfN(110)"}, "interface": "Cu(111) on HfN(110) (rock salt structure)", "metal_structure": "fcc", "model": "A clean film on a clean face, at 0 K. It is strained to a common cell with at least six of its atoms to a layer, and never to a smaller one or a multiple of that, even where the two lattices match, so it usually meets the face at many different sites. The work of adhesion is the work to part them, or twice the metal's surface energy if that is less. The contact angle follows from it by the Young–Dupré equation.", "method": "r²SCAN+rVV10 with PAW at 450 eV, in the DFT code. The learned potential PET-MAD searched for the face's reconstruction and the film's placing, and DFT relaxed the lowest that it found, with the ceramic's lower half held and the film's outer layers rigid. There is no dipole correction. Each material's crystal and surface energy, and an insulator's band edges, were calculated once beforehand, and aren't among this design's timed runs.", "check_against_measurements": {"summary": "The work of adhesion was compared with published wetting, mostly read at second hand (Samsonov 1980, Xiao 1996, Nicholas 1998, Frage 2002, and others). Nearly all is of liquid drops, whose works were divided by 0.78, the median ratio of the liquids' measured tensions to the calculated surface energies. Only six pairs on these crystals were scored, too few for a verdict. Changes between Ag, Cu, Co and Ni on TiN were 0.89 J/m² off, against 1.68 for predicting none. The one change of substrate was 2.7 J/m² off, against a single doubtful angle for Co on ZrN, so the least change is supported only for a change of metal. On TiN and TiC, Ag, Cu, Co and Sn came out 0.5 to 1.2 J/m² too high. Pairs that reacted in the laboratory or were disputed were left out, though some are allowed here, such as Co on TiC. The angle was not scored, and the height is unchecked. Those six are all on the rock salt structure. Two that were found later, Cu on Mo₂C and Ag on Ti₂SnC, were missed by 0.1 and 0.2 J/m². The second was calculated to wet fully, so its value is just twice silver's surface energy. The other structures are unchecked, as are films of Sb, Bi and compounds.", "properties": {"work of adhesion": {"bar": "missed, with an error in a change of 1.30 J/m² where at most 0.45 was allowed, on 4 independent changes where 8 were needed", "least_change_taken_as_resolved": "1.5 J/m²"}}}, "caution": "Some of these results are doubtful; see the notes after them.", "work_of_adhesion_J_per_m2": 3.1, "work_to_part_J_per_m2": 3.1, "work_to_part_before_sides_relax_J_per_m2": 3.41, "work_to_part_by_PET_MAD_J_per_m2": 2.65, "given_back_as_sides_relax_J_per_m2": {"film": 0.28, "ceramic": 0.03}, "contact_angle_degrees": 48, "metal_surface_energy_J_per_m2": 1.85, "ceramic_surface_energy_mean_of_both_faces_J_per_m2": 3.13, "first_layer_above_highest_ceramic_atom_angstrom": 2.18, "first_layer_to_nearest_ceramic_atom": {"Cu–N": {"least_angstrom": 2.1, "mean_angstrom": 2.9, "film_atoms": 10, "film_atoms_near_the_least": 4, "near_means_within_angstrom": 0.35}, "Cu–Hf": {"least_angstrom": 2.5, "mean_angstrom": 2.86, "film_atoms": 10, "film_atoms_near_the_least": 5, "near_means_within_angstrom": 0.35}}, "in_the_top_angstrom_of_a_cell_of_the_bare_face": "1 Hf and 1 N", "area_angstrom2": 57.7, "film_principal_strains": [0.0353, 0.0144], "angle_as_laid_between_film_shortest_in_plane_bond_and_face_shortest_repeat_degrees": 0.0, "k_mesh": [6, 2, 1], "structure_relaxed_by_PET_MAD": {"cell_angstrom": [[0.0, 4.515, 0.0], [-12.77, 0.0, 0.0], [0.0, 0.0, 27.329]], "elements": ["N", "N", "N", "N", "Hf", "Hf", "Hf", "Hf", "N", "N", "N", "N", "Hf", "Hf", "Hf", "Hf", "N", "N", "N", "N", "Hf", "Hf", "Hf", "Hf", "N", "N", "N", "N", "Hf", "Hf", "Hf", "Hf", "N", "N", "N", "N", "Hf", "Hf", "Hf", "Hf", "N", "N", "N", "N", "Hf", "Hf", "Hf", "Hf", "Cu", "Cu", "Cu", "Cu", "Cu", "Cu", "Cu", "Cu", "Cu", "Cu", "Cu", "Cu", "Cu", "Cu", "Cu", "Cu", "Cu", "Cu", "Cu", "Cu", "Cu", "Cu", "Cu", "Cu", "Cu", "Cu", "Cu", "Cu", "Cu", "Cu", "Cu", "Cu", "Cu", "Cu", "Cu", "Cu", "Cu", "Cu", "Cu", "Cu"], "positions_angstrom": [[-9.58, 2.262, 5.567], [-6.387, 2.262, 5.567], [-3.194, 2.262, 5.567], [-0.002, 2.262, 5.567], [-9.579, 0.004, 5.5], [-6.387, 0.004, 5.5], [-3.194, 0.004, 5.5], [-0.002, 0.004, 5.5], [-7.983, 0.005, 7.036], [-4.79, 0.005, 7.036], [-1.598, 0.005, 7.036], [-11.175, 0.005, 7.036], [-7.983, 2.262, 6.962], [-4.791, 2.262, 6.962], [-1.598, 2.262, 6.962], [-11.176, 2.262, 6.962], [-9.578, 2.258, 8.647], [-6.385, 2.258, 8.647], [-3.193, 2.258, 8.647], [0.0, 2.258, 8.647], [-9.578, 0.0, 8.647], [-6.385, 0.0, 8.647], [-3.193, 0.0, 8.647], [0.0, 0.0, 8.647], [-7.986, 0.002, 10.259], [-4.791, 0.003, 10.239], [-1.596, 0.003, 10.233], [-11.167, 0.002, 10.253], [-7.987, 2.259, 10.28], [-4.798, 2.26, 10.262], [-1.596, 2.26, 10.257], [-11.171, 2.26, 10.273], [-9.579, 2.255, 11.922], [-6.384, 2.256, 11.907], [-3.193, 2.256, 11.882], [-0.006, 2.256, 11.894], [-9.584, -0.001, 11.936], [-6.372, -0.001, 11.909], [-3.19, -0.0, 11.888], [-0.019, -0.001, 11.896], [-7.962, -0.003, 13.337], [-4.761, 0.002, 13.312], [-1.609, 0.003, 13.306], [-11.208, -0.0, 13.325], [-7.966, 2.258, 13.486], [-4.768, 2.258, 13.468], [-1.608, 2.259, 13.468], [-11.206, 2.258, 13.473], [-8.198, 6.76, 15.992], [-6.961, 4.516, 15.455], [-10.601, 6.765, 15.925], [-9.41, 4.522, 15.594], [-13.113, 6.781, 15.757], [-11.888, 4.519, 15.44], [-15.874, 6.785, 15.722], [-14.504, 4.532, 15.46], [-18.533, 6.773, 15.828], [-17.177, 4.528, 15.46], [-8.143, 3.821, 17.76], [-6.864, 5.986, 17.831], [-10.734, 3.814, 17.736], [-9.442, 5.973, 17.864], [-13.276, 3.82, 17.655], [-11.997, 6.006, 17.787], [-15.816, 3.829, 17.641], [-14.539, 6.039, 17.702], [-18.357, 3.817, 17.684], [-17.095, 6.028, 17.734], [-8.157, 5.259, 19.773], [-6.88, 3.001, 19.773], [-10.711, 5.259, 19.773], [-9.434, 3.001, 19.773], [-13.265, 5.259, 19.773], [-11.988, 3.001, 19.773], [-15.819, 5.259, 19.773], [-14.542, 3.001, 19.773], [-18.374, 5.259, 19.773], [-17.096, 3.001, 19.773], [-8.157, 6.764, 21.829], [-6.88, 4.506, 21.829], [-10.711, 6.764, 21.829], [-9.434, 4.506, 21.829], [-13.265, 6.764, 21.829], [-11.988, 4.506, 21.829], [-15.819, 6.764, 21.829], [-14.542, 4.506, 21.829], [-18.374, 6.764, 21.829], [-17.096, 4.506, 21.829]]}, "structure_relaxed_by_DFT": {"cell_angstrom": [[0.0, 4.515, 0.0], [-12.77, 0.0, 0.0], [0.0, 0.0, 27.329]], "elements": ["N", "N", "N", "N", "Hf", "Hf", "Hf", "Hf", "N", "N", "N", "N", "Hf", "Hf", "Hf", "Hf", "N", "N", "N", "N", "Hf", "Hf", "Hf", "Hf", "N", "N", "N", "N", "Hf", "Hf", "Hf", "Hf", "N", "N", "N", "N", "Hf", "Hf", "Hf", "Hf", "N", "N", "N", "N", "Hf", "Hf", "Hf", "Hf", "Cu", "Cu", "Cu", "Cu", "Cu", "Cu", "Cu", "Cu", "Cu", "Cu", "Cu", "Cu", "Cu", "Cu", "Cu", "Cu", "Cu", "Cu", "Cu", "Cu", "Cu", "Cu", "Cu", "Cu", "Cu", "Cu", "Cu", "Cu", "Cu", "Cu", "Cu", "Cu", "Cu", "Cu", "Cu", "Cu", "Cu", "Cu", "Cu", "Cu"], "positions_angstrom": [[-9.58, 2.262, 5.567], [-6.387, 2.262, 5.567], [-3.194, 2.262, 5.567], [-0.002, 2.262, 5.567], [-9.579, 0.004, 5.5], [-6.387, 0.004, 5.5], [-3.194, 0.004, 5.5], [-0.002, 0.004, 5.5], [-7.983, 0.005, 7.036], [-4.79, 0.005, 7.036], [-1.598, 0.005, 7.036], [-11.175, 0.005, 7.036], [-7.983, 2.262, 6.962], [-4.791, 2.262, 6.962], [-1.598, 2.262, 6.962], [-11.176, 2.262, 6.962], [-9.578, 2.258, 8.647], [-6.385, 2.258, 8.647], [-3.193, 2.258, 8.647], [0.0, 2.258, 8.647], [-9.578, 0.0, 8.647], [-6.385, 0.0, 8.647], [-3.193, 0.0, 8.647], [0.0, 0.0, 8.647], [-7.985, 0.002, 10.27], [-4.792, 0.002, 10.254], [-1.593, 0.002, 10.25], [-11.165, 0.002, 10.268], [-7.984, 2.26, 10.304], [-4.795, 2.26, 10.284], [-1.591, 2.26, 10.281], [-11.165, 2.26, 10.298], [-9.581, 2.263, 11.917], [-6.369, 2.263, 11.894], [-3.184, 2.264, 11.861], [-0.014, 2.264, 11.878], [-9.578, 0.006, 11.957], [-6.369, 0.006, 11.923], [-3.186, 0.006, 11.892], [-0.012, 0.006, 11.907], [-7.956, 0.004, 13.347], [-4.758, 0.008, 13.322], [-1.609, 0.009, 13.318], [-11.204, 0.006, 13.34], [-7.955, 2.265, 13.455], [-4.749, 2.266, 13.454], [-1.611, 2.265, 13.464], [-11.215, 2.265, 13.456], [-8.222, 6.766, 15.945], [-6.994, 4.518, 15.436], [-10.606, 6.772, 15.896], [-9.436, 4.526, 15.658], [-13.111, 6.781, 15.736], [-11.902, 4.524, 15.405], [-15.89, 6.787, 15.702], [-14.52, 4.532, 15.417], [-18.565, 6.775, 15.786], [-17.192, 4.531, 15.411], [-8.139, 3.8, 17.727], [-6.877, 5.963, 17.765], [-10.752, 3.798, 17.707], [-9.445, 5.95, 17.806], [-13.289, 3.814, 17.613], [-12.002, 5.981, 17.731], [-15.823, 3.825, 17.599], [-14.548, 6.025, 17.653], [-18.358, 3.806, 17.636], [-17.109, 6.011, 17.678], [-8.159, 5.246, 19.708], [-6.882, 2.989, 19.708], [-10.713, 5.246, 19.708], [-9.436, 2.989, 19.708], [-13.268, 5.246, 19.708], [-11.99, 2.989, 19.708], [-15.822, 5.246, 19.708], [-14.544, 2.989, 19.708], [-18.376, 5.246, 19.708], [-17.099, 2.989, 19.708], [-8.159, 6.751, 21.763], [-6.882, 4.494, 21.763], [-10.713, 6.751, 21.763], [-9.436, 4.494, 21.763], [-13.268, 6.751, 21.763], [-11.99, 4.494, 21.763], [-15.822, 6.751, 21.763], [-14.545, 4.494, 21.763], [-18.376, 6.751, 21.763], [-17.099, 4.494, 21.763]]}, "notes_on_the_results": {"known_limit": "The work to part is the strained film's, while the metal's surface energy is the unstrained one. The contact angle, the cap on the work of adhesion and any interface energy therefore mix the two, and may be biased where the strain changes the film's area by over 5%, as it does in this cell. The size of that bias wasn't calculated. "}, "run_times": ["search of a film's placings with PET-MAD (88 atoms): 55 s on 16 vCPUs (AMD EPYC).", "r²SCAN+rVV10 relaxation of a slab, 5 runs (40 to 88 atoms): 32 to 310 s each on 16 vCPUs (AMD EPYC)."]}